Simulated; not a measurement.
{"formula": "MgTi2O2(PO4)2", "space_group": "P2_1/c", "property": "point defect", "of": {"defect": "Mg vacancy"}, "method": {"name": "HSE06 supercell at one k-point, with the atoms held where r²SCAN left them after a search in PBEsol, and corrected for its size", "program": "VASP 6.6.1, with our DFT code for the band gap and the permittivities, and pydefect 0.10.1 for the correction", "known_error": "This sort of defect wasn't checked systematically, but donors' levels deeper than 0.1 eV were 0.3 eV from measured ones on average, and anion vacancies' 0.5 eV; it binds localised holes less deeply than our study in r²SCAN, by up to 2 eV in the widest gaps."}, "notes": ["Charges from +4 to −2 were calculated, in a supercell of 90 atoms whose images lie 10.4 Å apart. There, at one mean-value k-point, away from Γ, VASP relaxed 55 defect structures with PBEsol, and then, with r²SCAN, the best at each charge that the defect held. A relaxation stops, often at its first step in the second functional, once it is predicted to gain under 4 meV more in the first or 8 meV in the second, and that gain is counted. One that runs out of steps may have up to 50 meV left. The size correction (after Kumagai and Oba) uses a static permittivity of 8.9 to 14.2 by axis.", "At a charge of 0 or above, the vacancy's holes can bond the anions around it in many ways. So further starting structures brought those anions together, or moved one towards the empty site. The most promising new structures, if any, were also relaxed in r²SCAN, and count where it finds them clearly lower. A still lower one isn't ruled out.", "Each charge's spin was chosen at a k-point that splits degenerate levels, and in PBEsol unless another came close there, so a higher one may be the true one. Only the nearest neighbours are listed, so longer bonds may be left out.", "The remaining notes are on the crystal's structure and ground state.", "In a wide-gap oxide of Ti, V, Nb, Ta, Mo or W, the gap in r²SCAN is typically 0 to 15% below the measured edge of absorption, by our tests."], "caution": "Some of these results are doubtful; see the notes after them.", "values": {"host_band_gap_eV": 5.07, "stable_charges": null, "transition_levels": [{"charges": "+4/+3", "above_valence_band_eV": 0.64, "below_conduction_band_eV": 4.42}, {"charges": "+3/+2", "above_valence_band_eV": 0.76, "below_conduction_band_eV": 4.3}, {"charges": "+2/+1", "above_valence_band_eV": 0.89, "below_conduction_band_eV": 4.17}, {"charges": "+1/-1", "above_valence_band_eV": null, "below_conduction_band_eV": null}, {"charges": "-1/-2", "above_valence_band_eV": 1.78, "below_conduction_band_eV": 3.29}]}, "structure": {"cell": {"a": 7.36, "b": 7.404, "c": 7.323, "beta": 119.47}, "sites": [["Mg", "2a", 0, 0, 0], ["Ti", "4e", 0.2665, 0.2225, 0.793], ["P", "4e", 0.2444, 0.6216, 0.9947], ["O", "4e", 0.0593, 0.7481, 0.4134], ["O", "4e", 0.2139, 0.0034, 0.3136], ["O", "4e", 0.2313, 0.1607, 1.0015], ["O", "4e", 0.2592, 0.5083, 0.1768], ["O", "4e", 0.443, 0.7336, 0.0716]], "relaxed_in": "r²SCAN", "starting_structure": "a calculated one from the Materials Project"}, "ground_state": {"method": "r²SCAN", "program": "our DFT code", "energy_above_hull_meV_per_atom": 0, "magnetic_order": "none"}, "notes_on_the_results": {"notes": ["VASP then ran HSE06 on seven of the defect's structures and on the perfect cell, with the atoms held. Those are the states that were stable in r²SCAN or might become so, and the hybrid hasn't tested any other charge. The valence-band top is the perfect cell's highest level, moved by r²SCAN's step from its k-point to the true top, and the gap of 5.1 eV is HSE06's by our DFT code.", "The study in r²SCAN has these doubts. The closed shell at a charge of 0 came out unstable beside a stable open one, from whose structure it wasn't started. So a lower form or spin of it may have been missed, and its energy and levels aren't settled. With the Fermi level at the valence-band top, Ti on Mg's site and a distant vacancy of Ti together cost 1.8 eV less, so there this vacancy may turn into such a pair. By this method a hole also traps itself in the perfect crystal, by 0.94 eV, so no more than the rest of its depth binds it to the defect. The hybrid ran only on its structures, so a level beside a charge of 0 isn't settled here either.", "As the Fermi level rises through the gap, the defect's charge seems to go from +4 to +3, then +2, then +1, then −1, then −2. (+4/+3) lies 0.64 eV above the valence-band top and 4.42 eV below the conduction-band bottom. (+3/+2) lies 0.76 eV above the valence-band top and 4.30 eV below the conduction-band bottom. (+2/+1) lies 0.89 eV above the valence-band top and 4.17 eV below the conduction-band bottom. (+1/−1) isn't settled, and came out 1.20 eV above the valence-band top and 3.87 eV below the conduction-band bottom. It takes more than one electron at once (negative U), and there the charge 0 lies 0.45 eV higher. (−1/−2) lies 1.78 eV above the valence-band top and 3.29 eV below the conduction-band bottom.", "Counting from the valence-band top, the study from r²SCAN's energies, in the same gap, has (+4/+2) at 0.69 eV; (+2/+1) at 0.96 eV; (+1/−1) unsettled at 1.02 eV; (−1/−2) at 1.88 eV. That study's energy at a charge of −1 isn't plain r²SCAN's, whose self-interaction tends to spread a carrier. The trapped hole's energy is taken from its orbital, as calculated in the same structure without that carrier. Not all of that study's levels are settled.", "At a charge of −2, its 6 nearest O (at first 2.06 Å away) move about 0.1 Å outwards. At a charge of −1, with one unpaired electron and 84% of the atoms' spin on one O, its 6 nearest O (at first 2.06 Å away) move about 0.1 Å outwards. At a charge of +1, with one unpaired electron and 69% of the atoms' spin on one O, one O atom nearby moves 1.3 Å, and then has 1 O at 1.36 Å. At a charge of +2, with two unpaired electrons and 75% of the atoms' spin on two O, one O atom nearby moves 1.4 Å, and then has 1 O at 1.37 Å. At a charge of +3, with one unpaired electron and 81% of the atoms' spin on two O, one O atom nearby moves 2.0 Å, into the empty site, and then has 1 O at 1.32 Å, while one other O atom moves 1.5 Å, and 3 atoms have between them formed 2 O–O bonds of 1.32 to 1.42 Å.", "At a charge of +2, HSE06 leaves a force of 1.9 eV/Å, net of any in the perfect cell, on an atom, so that state might gain up to some tenths of an eV by relaxing. With self-interaction taken out, the study in r²SCAN traps a hole 1.88 eV from the valence-band top, at a charge of −1. Methods can differ by half an eV or more on such a carrier, even on one structure.", "The charges +3 and +2 are stable by 0.07 eV at most, which is within this method's error, so they may not all be stable. In the study in r²SCAN, the last hole at a charge of +4, +3 and +2 is bound hardly more deeply, if at all, than one that traps itself in the perfect crystal, which gains 0.94 eV with its self-interaction avoided. So it may belong or pass to the host, and those charges may not be stable. In such a compound of Ti, HSE06's gap may be too wide as well as too narrow, and the levels' depths err with it."]}, "run_times": {"this_property": ["Our DFT code, r²SCAN single point (30 atoms, 36 k-points): 15 s on 4 vCPUs (AMD EPYC).", "Our DFT code, HSE06 single point with band energies (30 atoms, 20 k-points, bands at 3 k-points): 1.8 min on 16 vCPUs (AMD EPYC).", "Our DFT code, r²SCAN single point with band energies (30 atoms, 64 k-points, bands at 4 k-points): 7 s on 16 vCPUs (AMD EPYC).", "Our DFT code, r²SCAN DFPT Γ-point phonons, permittivity and Born charges with their ground state (30 atoms, 36 k-points, further k-points of its own for the field's response): 82 s on 16 vCPUs (AMD EPYC).", "pydefect, finite-size charge corrections, 66 runs: 2 to 7 s each on 4 vCPUs (AMD EPYC), summing to 2.8 min.", "Its runs, timed or not, include those on the perfect crystal, and the semilocal search for the defect's structures."]}}